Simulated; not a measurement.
{"formula": "Ni3P", "space_group": "I-4", "property": "relaxed structure and ground state", "method": {"name": "r²SCAN+rVV10", "program": "dft", "in_general": "The crystal is relaxed with density functional theory in a plane-wave PAW code, using r²SCAN+rVV10, with spin. That is r²SCAN, a meta-GGA functional, with the nonlocal rVV10 term for dispersion forces. DFT starts from a learned potential's guess (PET-MAD or PET-OMat) where that lies near the starting structure, and from the starting structure too where the guess goes far. A few collinear magnetic orders are tried wherever a moment survives, and the relaxation keeps the starting symmetry unless such an order lowers it. All this is at 0 K, for perfectly ordered crystals, without zero-point energy, spin–orbit coupling or a Hubbard U."}, "structure": {"cell": {"a": 8.84, "c": 4.316}, "sites": [["Ni", "8g", 0.0328, 0.1345, 0.2265], ["Ni", "8g", 0.0767, 0.6117, 0.0089], ["Ni", "8g", 0.1678, 0.7203, 0.4947], ["P", "8g", 0.0486, 0.2149, 0.7307]], "relaxed_in": "r²SCAN+rVV10", "starting_structure": "a measured one from the Crystallography Open Database", "before_relaxation": {"space_group": "I-4", "cell": {"a": 8.95, "c": 4.385}, "sites": [["Ni", "8g", 0.031, 0.1349, 0.222], ["Ni", "8g", 0.0783, 0.6132, 0.002], ["Ni", "8g", 0.1677, 0.7201, 0.5], ["P", "8g", 0.0458, 0.2131, 0.73]]}}, "values": {"volume_Å3_per_atom": 10.54, "density_g_per_cm3": 8.16, "formation_energy_eV_per_atom": -0.449, "cohesive_energy_eV_per_atom": 5.02, "band_gap_eV": 0.0, "magnetic_order": "none"}, "measured": ["Measured at an unlisted temperature: a = 8.950 Å and c = 4.385 Å (Skála and Drábek, Mineralogical Magazine, 2003; COD 9011823). The relaxed volume is 4.0% smaller. In the measured cell, the relaxed fractional coordinates put every atom within 0.04 Å of its measured place."], "notes_on_the_results": {"notes": ["Relaxed Ni₃P: space group I-4, 16 atoms in the primitive cell, 10.54 Å³ per atom, 8.16 g/cm³", "Neighbours: Ni1 has 4 P (1 at 2.26, 2 at 2.29 and 1 at 2.32 Å) and 7 Ni at 2.45 to 2.62 Å. Ni2 has 2 P at 2.18 and 2.24 Å and 12 Ni at 2.40 to 2.88 Å. Ni3 has 3 P (1 at 2.19, 1 at 2.24 and 1 at 2.30 Å) and 10 Ni at 2.44 to 2.78 Å. P has 9 Ni at 2.18 to 2.32 Å.", "Formation energy: −0.449 eV per atom, from ferromagnetic fcc Ni (space group Fm-3m) and black P (space group Cmce; measured enthalpies start from red P or else from white P, which lies higher).", "Cohesive energy: 5.02 eV per atom, from free atoms. The elements' own are Ni 4.91, P 3.55. The calculated values leave out spin–orbit coupling.", "Magnetism: no moments. No lower state came from starting with parallel or opposed spins.", "Band gap (r²SCAN+rVV10): none, so it is a metal. The density of states at the Fermi level, averaged over about 0.1 eV, is 0.53 per eV per atom."]}, "run_times": {"this_calculation": ["r²SCAN+rVV10 single point, 3 runs (16 atoms): from 42 s (192 k-points, light settings) to 4.2 min (48 k-points, spin-polarised) on 4 vCPUs (Intel Xeon), summing to 5.7 min.", "r²SCAN+rVV10 single point, 9 runs: from 15 s (16 atoms, 180 k-points, spin-polarised, light settings) to 6.9 min (32 atoms, 96 k-points, spin-polarised, light settings) on 16 vCPUs, summing to 23 min.", "r²SCAN+rVV10 relaxation (16 atoms, 320 k-points, 6 steps): 2.9 min on 16 vCPUs (Intel Xeon).", "r²SCAN+rVV10 single point with band energies (16 atoms, 320 k-points, bands at 193 k-points): 40 s on 16 vCPUs (AMD EPYC).", "Together these used 7.4 vCPU-hours."]}}